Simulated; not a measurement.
{"material": "amorphous SiO₂/largely crystalline HfO₂ with an oxide layer of 75% Sr and 25% Li", "family": "dipole layers between amorphous silica and largely crystalline hafnia", "design": {"dopant": "Sr", "codopant": "Li", "share": 25}, "added_cations_1e14_per_cm2": {"Li": 1.81, "Sr": 5.44}, "method": "Learned potentials made this structure. NEP89 quenched the two films, and PET-MAD relaxed them, and then, with every mass set to 25 u, melted the middle of the stack at 5000 K, held it at 3200 K for 4.5 ps, cooled it to 1400 K in 9 ps and then to 100 K, and relaxed it. r²SCAN at 500 eV (PAW, Γ point, dipole correction) then relaxed it for up to 12 steps, towards 0.12 eV/Å. Atoms tagged 0 stayed where the potentials put them, and those tagged 2 moved as one body. The undoped stacks' and crystalline oxides' values were calculated beforehand in the DFT code, with the same PAW files. A threshold shift is the vacuum step of a blank, which is the same stack with a layer of HfO₂, less this stack's.", "check_against_measurements": "This method missed its check: for six elements, differences between mean shifts were 0.32 V off, where 0.25 was allowed and predicting no change gives 0.44. That supports a large change's direction, and not its size. The other quantities are unchecked. No measured shift was compared for Li. Measured with Sr alone, in other stacks: the most negative of five caps of unknown dose (Kirsch et al., Applied Physics Letters, 2008), whose shifts were 0.25 to 0.6 V in size (Sivasubramani et al., VLSI Symposium 2007).", "limits": "There is no silicon channel, gate metal or fixed charge, and the layer was put at the interface by hand. The potentials have no explicit long-range electrostatics. PET-MAD's energies favour large dipoles more than r²SCAN's do, so it probably exaggerates differences between layers. The slab's free faces can set its gap. The melt's height is fixed by an assumed volume for each oxide, which the added thickness mostly repeats.", "note": "This is one small glass. Its step scatters from glass to glass by 0.6 to 1.2 V, depending on the layer, so only the mean of many is a prediction. A state's shares are as the DFT code divides it among the atoms, and another division would give other shares.", "zero_of_the_shifts": "The blank only adds HfO₂ to HfO₂, which should shift nothing, yet its vacuum step lies 0.26 ± 0.05 V from that of the stack with no layer, for an unknown cause. So the zero of these shifts is unsure by about that much, and those from the blank were mostly more negative than the measured ones.", "threshold_shift_of_all_cells_V": {"mean": -1.219, "standard_error": 0.075, "cells": 128, "mean_from_the_stack_with_no_layer": -0.954}, "r2SCAN": {"vacuum_step_hafnia_less_silica_eV": -0.089, "slab_gap_eV": 3.387, "highest_filled_state_shares": {"O": 0.92, "Si": 0.04, "Hf": 0.0, "Sr": 0.01, "Li": 0.03}, "lowest_empty_state_shares": {"O": 0.59, "Si": 0.39, "Hf": 0.0, "Sr": 0.01, "Li": 0.01}, "threshold_shift_V": -0.877, "largest_force_left_eV_per_angstrom": 0.108, "dopants": {"Li": {"effective_coordination_number": 3.12, "oxygen_bond_angstrom": 1.952, "share_of_its_oxygens_on_Si": 0.56, "share_of_its_oxygens_on_Hf": 0.56}, "Sr": {"effective_coordination_number": 5.91, "oxygen_bond_angstrom": 2.601, "share_of_its_oxygens_on_Si": 0.81, "share_of_its_oxygens_on_Hf": 0.47}}, "Si_O_Si_bridges": 39, "oxygens_on_one_Si": 18, "O_O_bonds": 0}, "HSE06_on_that_structure": {"vacuum_step_hafnia_less_silica_eV": -0.193, "slab_gap_eV": 4.41}, "structure_from_the_learned_potentials": {"cell_angstrom": [10.5, 10.5, 29.0], "elements": "O Si Si Si O O O Si O O O O O O O Si O O Si Si O O Si O O Si O O Si O Si O Si O Si O O O Si O O O O O Si Si O O O Si O O O O Si O O Si O O O O O Si O Si O Si Si Si O O O O Hf O O O Hf Hf O Hf O Hf Hf O O Hf O O O O Hf O O O O Hf Hf O O O Hf O O Hf O O O O Hf O Hf Hf O O Hf Hf Hf O O O O O O O O O Hf O O Hf Hf Hf Hf O O O O Hf O O O O Sr Sr Sr O O Li O Sr O O Li Sr O O Sr", "tags": "000101011001010100111011011100010111100000010000100101010111101011000101121212111112222212121112122222221121222112121211212212111121221211222111111111111111111", "positions_angstrom": [[7.743, 0.365, 5.739], [9.655, 6.299, 8.358], [7.18, 1.645, 6.614], [8.335, 6.21, 11.046], [1.966, 5.513, 5.941], [2.822, 3.789, 9.957], [10.245, 7.582, 7.573], [0.532, 0.771, 10.3], [1.506, 1.781, 11.159], [6.762, 8.245, 5.545], [7.498, 1.3, 8.192], [9.488, 1.224, 10.516], [8.402, 5.485, 7.707], [7.366, 2.093, 11.789], [0.429, 5.288, 8.28], [7.713, 9.955, 14.189], [3.124, 0.401, 6.966], [3.268, 7.054, 7.704], [10.276, 5.354, 15.339], [4.288, 2.57, 12.889], [6.875, 6.165, 10.349], [9.973, 4.476, 5.988], [5.508, 7.094, 10.704], [5.121, 8.515, 10.15], [5.882, 6.712, 7.532], [6.838, 7.238, 13.224], [8.462, 10.395, 12.758], [7.332, 10.311, 10.302], [1.796, 0.036, 7.836], [5.55, 1.588, 6.415], [4.544, 6.226, 8.29], [8.861, 9.235, 15.084], [3.195, 3.532, 8.382], [9.382, 6.665, 9.906], [10.106, 4.328, 12.614], [2.768, 3.311, 12.734], [8.728, 4.806, 11.763], [1.057, 1.199, 8.73], [6.973, 10.341, 8.741], [4.412, 6.795, 5.405], [4.245, 4.676, 7.908], [9.366, 8.758, 5.553], [4.045, 2.17, 8.491], [5.481, 7.056, 12.31], [7.913, 9.271, 6.134], [8.308, 4.665, 6.31], [7.144, 5.593, 5.506], [2.264, 9.379, 8.881], [4.38, 1.547, 11.651], [2.872, 6.86, 6.126], [5.365, 10.351, 8.383], [4.488, 6.094, 9.895], [7.734, 9.245, 7.783], [0.723, 9.869, 11.047], [6.051, 6.814, 5.92], [0.758, 4.344, 11.465], [7.751, 3.126, 6.284], [8.164, 0.808, 11.372], [5.694, 9.667, 17.427], [2.804, 0.246, 16.101], [10.363, 5.569, 13.687], [1.903, 3.441, 7.37], [6.699, 8.733, 13.823], [0.908, 4.65, 6.847], [8.198, 7.33, 12.226], [2.757, 9.363, 15.176], [0.64, 10.018, 6.864], [0.274, 8.526, 6.373], [4.538, 0.976, 7.533], [1.988, 3.308, 11.288], [1.712, 7.989, 5.735], [9.928, 3.011, 13.462], [5.499, 1.66, 17.368], [2.176, 5.874, 21.773], [9.794, 2.537, 19.36], [10.15, 2.379, 21.567], [6.028, 0.386, 19.868], [2.177, 9.375, 21.776], [4.822, 3.466, 17.647], [7.729, 4.744, 17.421], [6.839, 0.599, 14.924], [10.332, 6.073, 19.53], [1.244, 6.062, 18.083], [3.643, 9.373, 23.174], [6.307, 0.63, 22.072], [7.423, 2.382, 21.774], [4.895, 5.88, 21.59], [6.307, 7.628, 22.072], [8.439, 9.808, 17.832], [4.938, 0.627, 23.546], [3.046, 9.6, 18.866], [7.753, 4.13, 23.59], [9.899, 9.643, 19.456], [6.132, 4.606, 19.038], [0.834, 4.092, 19.886], [7.42, 9.38, 21.777], [2.494, 8.045, 16.082], [3.643, 2.373, 23.174], [8.9, 2.378, 23.154], [10.192, 7.629, 23.521], [7.752, 0.631, 23.589], [10.148, 5.878, 21.567], [3.642, 5.874, 23.172], [4.895, 9.379, 21.591], [7.559, 6.744, 17.084], [2.059, 8.012, 18.058], [2.495, 7.623, 23.59], [3.114, 3.112, 16.764], [2.495, 4.124, 23.59], [4.938, 7.625, 23.547], [1.063, 0.624, 22.055], [4.265, 1.853, 14.366], [4.803, 5.952, 19.554], [1.063, 4.123, 22.052], [1.068, 7.748, 19.992], [2.494, 0.623, 23.595], [7.199, 0.767, 18.294], [8.9, 5.877, 23.154], [1.701, 4.071, 17.828], [4.072, 7.264, 18.271], [10.193, 4.125, 23.523], [5.963, 7.612, 19.979], [10.19, 0.628, 23.522], [4.938, 4.127, 23.548], [5.963, 4.405, 16.397], [4.896, 2.38, 21.591], [9.202, 7.608, 18.969], [3.501, 4.522, 18.889], [4.932, 9.258, 19.261], [10.228, 6.87, 15.888], [2.178, 2.372, 21.776], [9.024, 8.11, 16.876], [1.062, 7.625, 22.052], [8.899, 9.378, 23.154], [4.914, 0.499, 15.752], [7.422, 5.879, 21.775], [8.927, 4.547, 15.827], [9.035, 4.623, 18.986], [7.753, 7.628, 23.589], [6.307, 4.129, 22.073], [10.148, 9.378, 21.567], [0.56, 2.41, 17.848], [0.733, 0.62, 19.89], [4.377, 9.273, 14.836], [3.206, 9.945, 11.421], [5.851, 3.27, 10.489], [10.396, 8.645, 13.005], [8.045, 2.582, 17.99], [6.894, 6.116, 14.306], [1.792, 0.509, 18.243], [0.428, 9.179, 17.718], [1.616, 2.244, 14.862], [5.348, 3.753, 12.75], [1.023, 4.48, 15.891], [3.954, 8.84, 8.692], [5.378, 7.284, 15.999], [8.704, 0.82, 19.758], [1.922, 9.561, 13.827], [7.345, 3.521, 14.012]]}, "structure_after_r2SCAN": {"cell_angstrom": [10.5, 10.5, 29.0], "elements": "O Si Si Si O O O Si O O O O O O O Si O O Si Si O O Si O O Si O O Si O Si O Si O Si O O O Si O O O O O Si Si O O O Si O O O O Si O O Si O O O O O Si O Si O Si Si Si O O O O Hf O O O Hf Hf O Hf O Hf Hf O O Hf O O O O Hf O O O O Hf Hf O O O Hf O O Hf O O O O Hf O Hf Hf O O Hf Hf Hf O O O O O O O O O Hf O O Hf Hf Hf Hf O O O O Hf O O O O Sr Sr Sr O O Li O Sr O O Li Sr O O Sr", "tags": "000101011001010100111011011100010111100000010000100101010111101011000101121212111112222212121112122222221121222112121211212212111121221211222111111111111111111", "positions_angstrom": [[7.743, 0.365, 5.739], [9.655, 6.299, 8.358], [7.18, 1.645, 6.614], [8.349, 6.403, 11.042], [1.966, 5.513, 5.941], [2.813, 3.88, 9.91], [10.245, 7.582, 7.573], [0.534, 0.893, 10.292], [1.448, 1.968, 11.143], [6.762, 8.245, 5.545], [7.498, 1.3, 8.192], [9.485, 1.338, 10.362], [8.402, 5.485, 7.707], [7.393, 2.301, 11.606], [0.429, 5.288, 8.28], [7.826, 10.353, 14.066], [3.124, 0.401, 6.966], [3.268, 7.054, 7.704], [10.43, 5.933, 15.147], [4.339, 2.967, 12.751], [6.89, 6.279, 10.367], [9.973, 4.476, 5.988], [5.519, 7.191, 10.672], [5.146, 8.547, 9.983], [5.882, 6.712, 7.532], [6.928, 7.561, 13.148], [8.544, 10.653, 12.617], [7.328, 10.377, 10.3], [1.796, 0.036, 7.836], [5.55, 1.588, 6.415], [4.544, 6.226, 8.29], [9.044, 9.831, 14.98], [3.195, 3.532, 8.382], [9.392, 6.74, 9.873], [10.174, 4.64, 12.572], [2.772, 3.596, 12.65], [8.735, 5.034, 11.813], [1.057, 1.199, 8.73], [6.973, 10.341, 8.741], [4.412, 6.795, 5.405], [4.245, 4.676, 7.908], [9.366, 8.758, 5.553], [4.045, 2.17, 8.491], [5.541, 7.426, 12.267], [7.913, 9.271, 6.134], [8.308, 4.665, 6.31], [7.144, 5.593, 5.506], [2.264, 9.379, 8.881], [4.393, 1.847, 11.596], [2.872, 6.86, 6.126], [5.365, 10.351, 8.383], [4.526, 6.115, 9.904], [7.734, 9.245, 7.783], [0.768, 10.02, 11.049], [6.051, 6.814, 5.92], [0.742, 4.55, 11.352], [7.751, 3.126, 6.284], [8.17, 0.988, 11.241], [5.848, 10.295, 17.237], [2.934, 0.757, 15.878], [10.515, 5.982, 13.479], [1.903, 3.441, 7.37], [6.886, 9.022, 13.852], [0.908, 4.65, 6.847], [8.248, 7.621, 12.114], [2.931, 9.86, 14.972], [0.64, 10.018, 6.864], [0.274, 8.526, 6.373], [4.538, 0.976, 7.533], [1.952, 3.485, 11.241], [1.712, 7.989, 5.735], [10.033, 3.384, 13.508], [5.733, 2.305, 17.091], [2.328, 6.604, 21.552], [9.97, 3.207, 19.135], [10.301, 3.109, 21.345], [6.175, 1.11, 19.635], [2.329, 10.104, 21.555], [4.986, 4.051, 17.605], [7.886, 5.367, 17.241], [6.946, 1.043, 14.699], [10.494, 6.756, 19.324], [1.368, 6.769, 17.85], [3.794, 10.103, 22.952], [6.459, 1.36, 21.85], [7.574, 3.111, 21.553], [5.046, 6.609, 21.368], [6.459, 8.358, 21.85], [8.605, 10.441, 17.632], [5.089, 1.357, 23.325], [3.206, 10.324, 18.664], [7.905, 4.86, 23.369], [10.065, 10.34, 19.243], [6.328, 5.196, 18.982], [1.006, 4.789, 19.659], [7.571, 10.11, 21.555], [2.709, 8.567, 15.92], [3.794, 3.103, 22.952], [9.051, 3.108, 22.933], [10.344, 8.359, 23.3], [7.903, 1.361, 23.368], [10.3, 6.608, 21.345], [3.793, 6.603, 22.95], [5.046, 10.109, 21.369], [7.742, 7.368, 16.902], [2.243, 8.701, 17.891], [2.646, 8.353, 23.368], [3.284, 3.673, 16.715], [2.646, 4.853, 23.368], [5.09, 8.355, 23.325], [1.215, 1.354, 21.833], [4.472, 2.444, 14.284], [5.043, 6.645, 19.359], [1.214, 4.853, 21.83], [1.233, 8.454, 19.772], [2.646, 1.353, 23.373], [7.384, 1.418, 18.076], [9.051, 6.607, 22.932], [1.884, 4.774, 17.656], [4.234, 7.982, 18.14], [10.345, 4.855, 23.301], [6.161, 8.323, 19.771], [10.342, 1.358, 23.301], [5.09, 4.857, 23.326], [6.025, 5.086, 16.361], [5.047, 3.11, 21.369], [9.358, 8.287, 18.804], [3.673, 5.277, 18.699], [5.082, 9.951, 19.08], [10.343, 7.501, 15.531], [2.329, 3.102, 21.554], [9.229, 8.723, 16.726], [1.214, 8.354, 21.83], [9.05, 10.108, 22.933], [5.064, 1.031, 15.603], [7.573, 6.609, 21.553], [9.102, 5.139, 15.677], [9.2, 5.308, 18.781], [7.904, 8.358, 23.367], [6.459, 4.859, 21.851], [10.3, 10.108, 21.345], [0.716, 3.113, 17.602], [0.88, 1.347, 19.639], [4.542, 9.817, 14.61], [3.274, 10.182, 11.394], [5.898, 3.466, 10.305], [10.514, 8.861, 13.054], [8.236, 3.236, 17.762], [6.968, 6.404, 14.188], [1.997, 1.215, 18.033], [0.586, 9.811, 17.487], [1.648, 2.769, 14.906], [5.378, 4.151, 12.465], [1.226, 5.143, 15.712], [3.924, 8.837, 8.642], [5.482, 7.812, 15.853], [8.862, 1.502, 19.544], [2.067, 9.942, 13.636], [7.324, 3.874, 13.893]]}, "run_times": ["melt and quench of 2 cells with the learned potential PET-MAD, 64 runs (159 atoms): 2,457 to 6,247 s each on 4 vCPUs (AMD EPYC, Intel Xeon).", "r²SCAN relaxation, 128 runs (159 atoms): 148 to 805 s each on 16 vCPUs (AMD EPYC, Intel Xeon).", "HSE06 single point, 4 runs (159 atoms): 485 to 818 s each on 16 vCPUs (AMD EPYC, Intel Xeon)."]}